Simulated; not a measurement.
{"formula": "YTiAs", "space_group": "P4/nmm", "property": "relaxed structure and formation energy", "method": {"name": "r²SCAN", "program": "dft", "known_error": "On compounds other than oxides and halides in our tests, it missed measured formation enthalpies by 0.06 eV per atom and volumes by 1.6% on average. Its competing phases and elements may have used any of our builds. Put on one zero, their energies agreed within 0.13 meV per atom in nine of ten, but about one magnetic run in fifty ended in another state."}, "notes": ["A learned potential took the relaxation's first steps, and DFT finished it. No distortion of lower symmetry was looked for, except any that an order of spins or orbitals brings, so the crystal may be unstable against one.", "The hull is built from a list of measured and predicted phases of these elements, in the same method. Most of those were relaxed by a learned potential and then loosely by DFT, which in a few left the potential's cell as it was.", "In our tests the cohesive energies of 22 transition metals missed by 0.4 eV per atom on average, and a compound carries its elements' errors in proportion.", "The states at the Fermi level are averaged over about 0.1 eV.", "The formation energy is relative to hcp Y (ferromagnetic in r²SCAN, unlike the real metal; the moments lower that metal by about 40 meV per Y atom), ω-Ti (lower in r²SCAN than its usual form) and black As (not its usual form).", "Our list of phases has no other structure of this formula, so none was compared."], "caution": "Some of these results are doubtful; see the notes after them.", "structure": {"origin_choice": 2, "cell": {"a": 3.956, "c": 7.737}, "sites": [["Y", "2c", 0.25, 0.25, 0.3533], ["Ti", "2a", 0.75, 0.25, 0], ["As", "2c", 0.25, 0.25, 0.7607]], "relaxed_in": "r²SCAN", "before_relaxation": {"source": "a calculated one from the Alexandria database", "space_group": "P4/nmm", "origin_choice": 2, "cell": {"a": 3.985, "c": 7.648}, "sites": [["Y", "2c", 0.25, 0.25, 0.3522], ["Ti", "2a", 0.75, 0.25, 0], ["As", "2c", 0.25, 0.25, 0.757]]}}, "values": {"formation_energy_eV_per_atom": -1.135, "energy_above_hull_meV_per_atom": 75, "cohesive_energy_eV_per_atom": 5.03, "band_gap_eV": 0.0, "states_at_fermi_level_per_eV_per_atom": 0.54, "unenhanced_sommerfeld_coefficient_mJ_per_K2_per_mol_of_atoms": 1.28, "density_g_per_cm3": 5.81, "volume_Å3_per_atom": 20.18, "magnetic_order": "ferromagnetic", "kind_of_order_is_decided_in_this_method": false, "net_moment_μB_per_formula_unit": 0.6, "dimensions_of_bonding": 3, "is_polar": false, "nearest_neighbours_Å": {"Ti–As": 2.71, "Y–As": 2.93}, "neighbours": {"Y": "5 As (4 at 2.93 and 1 at 3.15 Å), 4 Ti at 3.37 Å and 4 Y at 3.60 Å", "Ti": "4 As at 2.71 Å, 4 Ti at 2.80 Å and 4 Y at 3.37 Å [TiAs₄ tetrahedron, angles 94 to 118°]", "As": "4 Ti at 2.71 Å and 5 Y (4 at 2.93 and 1 at 3.15 Å)"}, "lowest_mixture_of_other_formulas": [{"formula": "YAs", "space_group": "Fm-3m", "share_of_atoms": 0.667, "formation_energy_eV_per_atom": -1.816, "structure_is_from": "the Materials Project"}, {"formula": "Ti", "share_of_atoms": 0.333}], "energy_above_that_mixture_meV_per_atom": 75}, "notes_on_the_results": {"notes": ["Through its 5 As, Y shares edges with 8 Y and 4 Ti, and corners with 4 Y (Y–As–Y 145°) and 12 Ti. Through its 4 As, Ti shares edges with 4 Y and 4 Ti, and corners with 12 Y and 4 Ti (Ti–As–Ti 94°).", "The magnetic order is undecided, since the lowest states are too close to rank with confidence. DFT often gives a metal weak moments that the real one lacks, so this one's may not be real."]}, "run_times": {"relaxation_and_ground_state": ["The learned potential PET-MAD, first guess at the structure, which DFT may not use (6 atoms): 12 s on 4 vCPUs (AMD EPYC).", "r²SCAN single point, 10 runs: from 7 s (6 atoms, 384 k-points, light settings) to 39 s (12 atoms, 196 k-points, spin-polarised, light settings) on 4 vCPUs (AMD EPYC), summing to 3.4 min.", "r²SCAN single point, 4 runs (spin-polarised): from 19 s (12 atoms, 192 k-points, light settings) to 82 s (24 atoms, 108 k-points, light settings) on 16 vCPUs (AMD EPYC), summing to 3.3 min.", "r²SCAN relaxation (6 atoms, 294 k-points, spin-polarised, 5 steps): 11 s on 16 vCPUs (AMD EPYC).", "r²SCAN single point with band energies (6 atoms, 1,024 k-points, bands at 186 k-points, spin-polarised): 21 s on 16 vCPUs (AMD EPYC).", "Together these used 76 vCPU-minutes."]}}